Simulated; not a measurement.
{"formula": "TlVAsO6", "space_group": "C2", "property": "magnetic ground state among collinear orders", "method": {"name": "r²SCAN", "program": "dft", "known_error": "On oxides and halides that come out as metals without a U in our tests, it told rightly whether a magnet has a net moment or is an antiferromagnet in 25 of 44, and gave moments to 32 of 38 that have no magnetic order. Its competing phases and elements may have used any of our builds. Put on one zero, their energies agreed within 0.13 meV per atom in nine of ten, but about one magnetic run in fifty ended in another state."}, "notes": ["The moments are spins alone, and a site's is that within a sphere whose radius is about 0.4 of its atom's shortest bond.", "The values with spin–orbit coupling rest on a further run, with no atom moved and the spins started along c. All the others leave it out.", "Plain r²SCAN's moments in the antiferromagnetic metals that we tested were about right where the measured ones are large, but 1 to 2 μB too high where those are about 2 μB or less. Plain r²SCAN also gives moments, small or large, to many metals that have no magnetic order.", "The ground state's band edges weren't searched for again with spin–orbit coupling, so its gap with that may be too wide. The ground state's two gaps alone don't show whether spin–orbit coupling has inverted the bands.", "Without a U, r²SCAN can turn an insulating oxide or halide with moments into a metal."], "caution": "Some of these results are doubtful; see the notes after them.", "values": {"magnetic_order": "antiferromagnetic", "kind_of_order_is_decided_in_this_method": false, "net_moment_μB_per_formula_unit": 0.0, "site_moments_μB": {"V": [0.74, -0.74]}, "with_spin_orbit": {"sizes_of_spin_moments_μB": {"V": 0.74}}, "without_it_on_the_same_k_points": {"sizes_of_spin_moments_μB": {"V": 0.74}}, "list_of_orders": [{"order": "the ground state's order (spins opposed in half of the V–V pairs at 4.72 Å, none at 4.92 Å and none at 5.02 Å)", "energy_meV_per_magnetic_atom": -0.3}, {"order": "spins opposed in all of the V–V pairs at 4.72 Å, none at 4.92 Å and none at 5.02 Å", "energy_meV_per_magnetic_atom": -0.1}, {"order": "parallel spins", "energy_meV_per_magnetic_atom": 0}, {"order": "spins opposed in none of the V–V pairs at 4.72 Å, all at 4.92 Å and half at 5.02 Å", "energy_meV_per_magnetic_atom": 7.9}]}, "structure": {"cell": {"a": 4.922, "b": 8.757, "c": 4.721, "beta": 91.16}, "sites": [["Tl", "2a", 0, 0, 0], ["V", "2b", 0, 0.3374, 0.5], ["As", "2b", 0, 0.6623, 0.5], ["O", "4c", 0.1276, 0.5022, 0.285], ["O", "4c", 0.1803, 0.8064, 0.2864], ["O", "4c", 0.1971, 0.1793, 0.2799]], "relaxed_in": "r²SCAN", "starting_structure": "a calculated one from the Alexandria database"}, "ground_state": {"method": "r²SCAN", "program": "dft", "energy_above_hull_meV_per_atom": 83}, "notes_on_the_results": {"notes": ["By their coarse meshes of k-points, the list's energies can be several meV off.", "The magnetic order is undecided, since the lowest states are too close to rank with confidence. One of them has a net moment of 1.0 μB per formula unit, and the values are for another. Spins are opposed in half of the V–V pairs at 4.72 Å and in none at 4.92 Å. The spins form (001) layers 4.7 Å apart, two up and two down.", "This is the lowest state found from nine collinear starts. The list's distances and energies, per V, are from rougher runs with fewer k-points, on the structure relaxed from parallel spins. With the two compared states relaxed and with the full k-points, this state lies 0.7 meV per V below parallel spins. The list leaves out further states, from +9.2 up."]}}